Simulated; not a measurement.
{"formula": "Mn3Cr2Nb(PO4)6", "space_group": "P1", "property": "band gap and magnetic moments under pressure", "method": {"name": "r²SCAN+U (U = 1.7 eV on Mn and 1 eV on Cr), from cells of slightly less and more volume with the shape and atoms relaxed, at 0 K", "program": "dft", "known_error": "In our tests of r²SCAN on nine mostly stiff crystals without moments, the gap's dE/d ln V was on average 1.0 eV from the measured one and its dE/dP 7 meV per GPa, though a soft crystal's error per GPa can be many times that, and those tests say nothing of a magnet's slopes."}, "notes": ["The remaining notes are on the crystal's structure and ground state.", "In our tests on oxides, the gap in r²SCAN with a U missed measured ones by 0.5 eV on average, and was about as often too wide as too narrow.", "r²SCAN+U can choose the wrong magnetic order, or give one to a crystal that really has none.", "With a U, an order of the d orbitals can distort a crystal far more than it really does."], "caution": "Some of these results are doubtful; see the notes after them.", "structure": {"cell": {"a": 8.312, "b": 8.347, "c": 8.409, "alpha": 62.37, "beta": 62.79, "gamma": 62.67}, "sites": [["Mn", "1a", 0, 0, 0], ["Mn", "1a", 0.1993, 0.2015, 0.2032], ["Mn", "1a", 0.6936, 0.7077, 0.7052], ["Cr", "1a", 0.343, 0.3502, 0.3512], ["Cr", "1a", 0.8459, 0.8509, 0.85], ["Nb", "1a", 0.498, 0.4987, 0.5005], ["P", "1a", 0.0925, 0.8006, 0.4045], ["P", "1a", 0.2894, 0.6, 0.9167], ["P", "1a", 0.4003, 0.0986, 0.7947], ["P", "1a", 0.5984, 0.9159, 0.2928], ["P", "1a", 0.7971, 0.4035, 0.1019], ["P", "1a", 0.9111, 0.2971, 0.6097], ["O", "1a", 0.0242, 0.8171, 0.2602], ["O", "1a", 0.0932, 0.7424, 0.9079], ["O", "1a", 0.1082, 0.2804, 0.4565], ["O", "1a", 0.1789, 0.9544, 0.3418], ["O", "1a", 0.2541, 0.5942, 0.4281], ["O", "1a", 0.2584, 0.0265, 0.809], ["O", "1a", 0.2654, 0.4389, 0.1127], ["O", "1a", 0.3379, 0.1888, 0.9401], ["O", "1a", 0.3676, 0.525, 0.7445], ["O", "1a", 0.4246, 0.2592, 0.5867], ["O", "1a", 0.4361, 0.1121, 0.2739], ["O", "1a", 0.4394, 0.6642, 0.8967], ["O", "1a", 0.5174, 0.747, 0.3666], ["O", "1a", 0.5897, 0.4293, 0.2597], ["O", "1a", 0.6038, 0.9561, 0.786], ["O", "1a", 0.6646, 0.887, 0.4439], ["O", "1a", 0.7386, 0.9097, 0.0976], ["O", "1a", 0.7444, 0.3708, 0.5233], ["O", "1a", 0.7883, 0.605, 0.9577], ["O", "1a", 0.8157, 0.2547, 0.0383], ["O", "1a", 0.8693, 0.4466, 0.6844], ["O", "1a", 0.9027, 0.0988, 0.7467], ["O", "1a", 0.9475, 0.344, 0.1908], ["O", "1a", 0.9524, 0.7907, 0.6055]], "relaxed_in": "r²SCAN+U (U = 1.7 eV on Mn and 1 eV on Cr)", "starting_structure": "a calculated one from the Materials Project"}, "values": {"gap_slope_with_pressure_meV_per_GPa": null, "gap_slope_with_log_volume_eV": null, "least_direct_gap_slope_with_log_volume_eV": null, "log_moment_slope_with_log_volume": 0.18, "hydrostatic_bulk_modulus_GPa": 116}, "ground_state": {"method": "r²SCAN+U", "program": "dft", "energy_above_hull_meV_per_atom": 109, "band_gap_eV": 0.48, "magnetic_order": "antiferromagnetic"}, "notes_on_the_results": {"notes": ["With 2% less and more volume (steps of 0.02 in ln V), and the shape and atoms relaxed, in the same magnetic order, the pressure changes by +2.33 and −2.29 GPa, which is a bulk modulus of 116 GPa. Each 1% of volume changes a by 0.43%, b by 0.46% and c by 0.44%, and the angles too.", "The r²SCAN+U gap changes by +104 meV when squeezed and by −73 meV when stretched. Those make no single slope. The squeezed side alone gives a dE/d ln V of −5.21 eV and the stretched side −3.67, and neither counts as a result.", "The least direct gap changes by +109 meV when squeezed and by −73 meV when stretched. Those make no single slope. The squeezed side alone gives a dE/d ln V of −5.43 eV and the stretched side −3.66, and neither counts as a result.", "The integral of the spin density's size, which is 0.56 μB per atom, changes by −0.33% when squeezed and by +0.38% when stretched, so d ln m/d ln V is 0.18.", "The remaining notes are on the crystal's structure and ground state.", "The crystal's relaxation began in space group R3 with 36 atoms in the primitive cell, and didn't keep that symmetry."]}, "run_times": {"this_property": ["r²SCAN+U relaxation in a fixed cell, 11 runs (72 atoms, 48 k-points, spin-polarised): from 6.2 min (4 steps) to 39 min (9 steps) on 16 vCPUs, summing to 4.0 h.", "r²SCAN+U single point with band energies, 3 runs (72 atoms, 48 k-points, spin-polarised): from 6.7 min to 8.3 min (both of those: bands at 48 k-points) on 16 vCPUs (Intel Xeon), summing to 22 min.", "Together these used 69 vCPU-hours."]}}